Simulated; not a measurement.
{"molecule": "SiH(NH2)2", "what": "The cross section and rate for the ionisation of diamidohydridosilicon by electrons, with its polarisability, in the gas", "formula": "H5N2Si", "ligands": {"NH2": "amido"}, "about": "Each species is calculated as one molecule in vacuum, in its lowest form found. Molecules are chosen to fill series, and some have never been made.", "series": ["The ions of MH(NH2)2, in the gas", "The ions of Si(NH2)2X, in the gas", "The ions of SiHX2, in the gas", "The ions of SiHₙ(NH2)2, in the gas", "The ions of SiH₃₋ₙ(NH2)ₙ, in the gas", "The ions of SiH(NH2)ₙ, in the gas"], "method": {"structure": "The lowest form found of the neutral, a doublet, from starts that the learned potential OrbMol-v2 proposed. It was relaxed in ωB97X-D3(BJ), in PySCF.", "cross_section": "The binary-encounter-Bethe (BEB) model of Kim and Rudd (Phys. Rev. A 50, 3954), a formula with no fitted constant, on the binding and kinetic energies of Hartree–Fock orbitals from PySCF 2.15.1. Those are in def2-TZVP. The level with the largest share (97%) of the orbital that ωB97X-D3(BJ)'s ion lacks is moved to ωB97M-V's vertical ionisation energy, as is any that lies above that, and the others keep Hartree–Fock's energies, which are often too deep. The rates depend strongly on those levels, so they're rougher than the peak. It's the total over all the ions that a collision gives, but leaves out excitation followed by autoionisation. Orbitals of like energies are listed together. Atoms beyond Ne have that basis uncontracted, and SBKJC core potentials, after Huo and Kim (Chem. Phys. Lett. 319, 576). Ionisation from those cores is left out.", "on_G₀W₀'s_levels": "The same sum, on ωB97X-D3(BJ)'s orbitals in that basis, with their binding energies from PySCF's G₀W₀ (density-fitted, by analytic continuation), and with no level moved. Each estimates a band of the photoelectron spectrum, without spin–orbit coupling, though beyond about 20 eV a real band often breaks up into satellites. Levels that DFT puts deeper than 40 eV only keep DFT's energies, and are marked so. A level's make-up is Löwdin's, in the free atoms' orbitals. Each spin has levels of its own, which only roughly stand for the ion's multiplets.", "dipole_and_polarisability": "ωB97M-V without its VV10 term, in PySCF, with all electrons in x2c-TZVPPall and diffuse functions. The polarisability is the electronic part alone, from the dipole in small static fields."}, "checks_against_measurements": ["On 13 measured peak cross sections of main-group molecules (etchants, CO2 and halides of Si, Ga, Ge and Sn), BEB on Hartree–Fock's levels is off by a mean of 1.54 Å² (20.6%), and it misses the limits that were set beforehand (20% in values, 50% in their differences, and 85% of those with the right sign). Its mean signed error is -9.8%, and its largest is 3.71 Å². Its differences between related molecules are 38% off, and 10 of the 11 that are clearly not zero have the right sign. On those 13, BEB on G₀W₀'s levels is off by 22.7%, and misses the limits too. On 7 more (alcohols, oxides of nitrogen and C2H2), which are too few to judge, the two are off by 12.5% and 20.6%, or 16.1% and 19.5% with a rough value for SiMe4.", "The rates, and the cross sections away from the peak, aren't checked.", "On 240 measured photoelectron bands up to 20 eV, of 50 small closed-shell molecules with no metal (matched in order), G₀W₀ is off by a mean of 0.24 eV (1.6%) and at most 1.0 eV, which passes the limit of 3% that was set beforehand. On 58 measured first bands of closed shells, many with heavy atoms, G₀W₀ is off by a mean of 0.15 eV (1.3%) and at most 0.5 eV, which passes the limit of 3% that was set beforehand. Radicals' aren't checked.", "On 16 measured polarisabilities (of hydrides, halides, three metallocenes and OsO4), ωB97M-V is off by a mean of 0.31 Å³ (3.6%), which passes the limit of 6% that was set beforehand, as do its trends. It had no case like this one, so this counts as unchecked."], "vertical_ionisation_energy_eV": {"ωB97M-V": 7.13, "PBE0-D3(BJ)": 7.3, "r²SCAN-D4": 7.28, "B2GP-PLYP-D3(BJ)": 7.22, "CCSD(T)": 7.23}, "Hartree–Fock_orbitals_[binding_eV,kinetic_eV,electrons]": [[8.1, 22.5, 1, "moved to the ionisation energy"], [10.7, 38.4, 1], [11.2, 38.1, 2], [12.3, 34.6, 1], [13.4, 21.9, 1], [14.0, 23.6, 1], [15.4, 39.7, 2], [17.7, 34.3, 3], [18.0, 33.8, 1], [18.7, 27.2, 1], [19.4, 24.4, 1], [30.3, 50.2, 2], [31.0, 46.6, 2], [422.6, 601.8, 4]], "BEB_cross_section_Å²": {"8 eV": 0.162, "10 eV": 0.53, "12 eV": 0.974, "15 eV": 1.94, "20 eV": 3.73, "30 eV": 6.41, "50 eV": 8.5, "70 eV": 8.86, "100 eV": 8.53, "200 eV": 6.66, "500 eV": 3.86, "1000 eV": 2.33}, "its_peak": {"eV": 70, "Å²": 8.86}, "BEB_rate_coefficient_for_Maxwellian_electrons_m³_per_s": {"kT = 2 eV": {"value": 6.2e-16, "with_the_methods'_highest_and_lowest_ionisation_energies": [5.6e-16, 6.2e-16]}, "kT = 3 eV": {"value": 3.2e-15, "with_the_methods'_highest_and_lowest_ionisation_energies": [3e-15, 3.2e-15]}, "kT = 5 eV": {"value": 1.6e-14, "with_the_methods'_highest_and_lowest_ionisation_energies": [1.5e-14, 1.6e-14]}, "kT = 10 eV": {"value": 6.9e-14, "with_the_methods'_highest_and_lowest_ionisation_energies": [6.7e-14, 6.9e-14]}}, "on_G₀W₀'s_levels": {"G₀W₀_levels_[binding_eV,kinetic_eV,electrons,make-up]": [[7.5, 23.4, 1, "47% Si 3p, 22% N 2p"], [9.9, 39.9, 1, "91% N 2p"], [10.2, 40.4, 1, "91% N 2p"], [10.6, 36.6, 1, "81% N 2p"], [11.2, 34.9, 1, "74% N 2p, 20% Si 3p"], [12.8, 22.6, 1, "43% H 1s, 26% Si 3p"], [13.2, 23.9, 1, "42% H 1s, 25% N 2p"], [14.4, 40.8, 2, "74% N 2p"], [16.8, 35.0, 3, "65% N 2p, 30% H 1s"], [17.1, 34.4, 1, "65% N 2p, 30% H 1s"], [17.6, 25.4, 2, "54% N 2p, 26% Si 3s"], [26.5, 51.1, 2, "63% N 2s, 27% H 1s"], [27.1, 47.1, 2, "60% N 2s, 26% H 1s"], [391.4, 601.4, 4, "100% N 1s", "DFT's"]], "BEB_cross_section_Å²": {"8 eV": 0.0833, "10 eV": 0.414, "12 eV": 1.03, "15 eV": 2.18, "20 eV": 4.25, "30 eV": 7.14, "50 eV": 9.34, "70 eV": 9.68, "100 eV": 9.27, "200 eV": 7.21, "500 eV": 4.16, "1000 eV": 2.5}, "its_peak": {"eV": 68, "Å²": 9.69}, "BEB_rate_coefficient_for_Maxwellian_electrons_m³_per_s": {"kT = 2 eV": 5.7e-16, "kT = 3 eV": 3.3e-15, "kT = 5 eV": 1.7e-14, "kT = 10 eV": 7.6e-14}, "agreement": "Its first level, at 7.47 eV, is 5% above ωB97M-V's vertical ionisation energy. Its peak is 9% above that on Hartree–Fock's levels, and its rate at kT = 3 eV is 3% above theirs."}, "in_ωB97M-V": {"dipole_moment_D": 1.08, "mean_polarisability_Å³": 7.81}, "atoms_in_ωB97X-D3(BJ)_Å": "Si 0.000 0.000 0.000; H -0.007 -0.586 -1.383; N -1.659 -0.029 0.466; H -1.943 0.316 1.370; H -2.262 -0.771 0.146; N 0.504 1.635 0.136; H 1.466 1.903 0.250; H -0.097 2.407 -0.108", "run_times": ["ωB97X-D3(BJ) relaxations of a neutral species, with its vibrations, and its single points in four functionals and with spin–orbit coupling, and its ions at that structure, its Hartree–Fock orbitals and its dipole in small fields, in PySCF (8 atoms): 314 s on 4 vCPUs (AMD EPYC).", "ωB97X-D3(BJ) single points of a neutral and its cation, with the neutral's Hartree–Fock orbitals and G0W0 levels, in PySCF (8 atoms): 45 s on 4 vCPUs (AMD EPYC)."]}